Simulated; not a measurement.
{"formula": "GaN", "space_group": "P6_3mc", "property": "vacancy", "of": {"defect": "Ga vacancy", "charge": 0}, "method": {"name": "r²SCAN supercell, relaxed in a fixed cell", "program": "dft", "known_error": "In 25 pure metals the vacancy's energy was 0.3 eV from the measured one on average and up to 1.1 eV off, and five vacancies other than O's in compounds with a gap were 0.2 to 1.1 eV too low; no alloy or metallic compound was checked, and of magnetic compounds only two oxides, whose O vacancies were 0.3 and 0.9 eV too high."}, "notes": ["It is in a supercell of 96 atoms that repeats every 10.4 Å.", "In the compound the chemical potential of Ga is at most its element's, and wherever it is lower, the vacancy costs less by as much.", "Only the neutral defect was calculated, though in a crystal with a gap a charged one may cost less.", "The remaining notes are on the crystal's structure and ground state.", "The gap in r²SCAN is typically 20 to 30% too narrow, by our tests."], "caution": "Some of these results are doubtful; see the notes after them.", "values": {"formation_energy_with_its_atom_put_in_its_element_eV": 7.45, "the_same_with_no_atom_moved_eV": 7.97, "element_as": "α-Ga (space group Cmce)", "change_of_net_moment_muB": 3.0}, "structure": {"cell": {"a": 3.183, "c": 5.183}, "sites": [["Ga", "2b", "1/3", "2/3", 0], ["N", "2b", "1/3", "2/3", 0.3768]], "relaxed_in": "r²SCAN", "starting_structure": "a calculated one from the Materials Project"}, "ground_state": {"method": "r²SCAN", "program": "dft", "energy_above_hull_meV_per_atom": 0, "magnetic_order": "none"}, "notes_on_the_results": {"notes": ["Relaxing moves the nearest atoms: 4 N by 0.19 Å outwards.", "The crystal's gap in r²SCAN is 2.35 eV, and the vacancy leaves 3.0 empty states in it, about 1.0 eV above the valence band.", "Many real oxides, nitrides and halides trap a hole on one or two anions beside a cation's vacancy, and a functional without exact exchange tends to spread it. So such a vacancy's empty levels may lie much deeper in the gap, and nothing here shows that it is a shallow acceptor.", "A learned potential (PET-OMat) gave DFT its first guess, and found no other low minimum by pushing the atoms around this vacancy. Two further starting structures for DFT had a new bond between two of the vacancy's anions. Those gave no clearly lower form. Also relaxed: the same site from a starting structure with bonded anions, 1.88 eV higher (its largest move is N's 0.99 Å, its shortest new contact is N–N at 1.37 Å and its highest filled level lies about 1.0 eV above the valence band)."]}, "run_times": {"this_property": ["The learned potential PET-OMat, relaxations of a supercell with a vacancy (95 atoms, 1 defect position): 51 s on 16 vCPUs (AMD EPYC).", "r²SCAN relaxation in a fixed cell, 7 runs (2×2×2 k-mesh): from 31 s (95 atoms, 4 steps) to 1.8 min (95 atoms, 10 steps) on 16 vCPUs (AMD EPYC), summing to 7.9 min.", "r²SCAN single point, 10 runs (95 atoms, spin-polarised): from 35 s (2×2×2 k-mesh) to 1.8 min (3×3×3 k-mesh) on 16 vCPUs (AMD EPYC), summing to 11 min.", "r²SCAN single point, 2 runs (4 atoms): 4 s (192 k-points) and 4 s (648 k-points) on 4 vCPUs (AMD EPYC).", "Together these used 5.2 vCPU-hours.", "Its runs, timed or not, include those on the perfect crystal, but not any shared ones behind its element's energy."]}}